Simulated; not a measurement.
{"formula": "YOF", "space_group": "P2_1/c", "property": "vacancy", "of": {"defect": "F vacancy", "charge": 0}, "method": {"name": "r²SCAN supercell, relaxed in a fixed cell", "program": "dft", "known_error": "In 25 pure metals the vacancy's energy was 0.3 eV from the measured one on average and up to 1.1 eV off, and five vacancies other than O's in compounds with a gap were 0.2 to 1.1 eV too low; no alloy or metallic compound was checked, and of magnetic compounds only two oxides, whose O vacancies were 0.3 and 0.9 eV too high."}, "notes": ["It is in a supercell of 72 atoms that repeats every 10.2 Å.", "In the compound the chemical potential of F is at most its element's, and wherever it is lower, the vacancy costs less by as much.", "Only the neutral defect was calculated, though in a crystal with a gap a charged one may cost less.", "The remaining notes are on the crystal's structure and ground state.", "The gap in r²SCAN is typically 20 to 30% too narrow, by our tests."], "structure": {"cell": {"a": 5.607, "b": 5.502, "c": 5.596, "beta": 99.7}, "sites": [["Y", "4e", 0.1953, 0.0245, 0.2863], ["O", "4e", 0.036, 0.7478, 0.51], ["F", "4e", 0.4468, 0.1868, 0.6422]], "relaxed_in": "r²SCAN", "starting_structure": "a calculated one from the Alexandria database"}, "values": {"formation_energy_with_its_atom_put_in_its_element_eV": 6.86, "the_same_with_no_atom_moved_eV": 6.88, "element_as": "F₂ molecules", "change_of_net_moment_muB": 1.0}, "ground_state": {"method": "r²SCAN", "program": "dft", "energy_above_hull_meV_per_atom": 6, "magnetic_order": "none"}, "notes_on_the_results": {"notes": ["Relaxing moves the nearest atoms: 3 Y by 0.02 Å outwards; 1 O by 0.06 Å inwards; 1 F by 0.02 Å inwards.", "The crystal's gap in r²SCAN is 5.61 eV, and the vacancy leaves 1.0 electrons in it, about 3.3 eV above the valence band, and 1.0 empty states in it, about 4.8 eV above the valence band.", "A learned potential (PET-OMat) gave DFT its first guess, and found no other low minimum by pushing the atoms around this vacancy.", "The remaining notes are on the crystal's structure and ground state.", "The crystal lies 6 meV per atom above another structure of this formula, a measured one (COD 2106385) in space group R-3m."]}, "run_times": {"this_property": ["The learned potential PET-OMat, relaxations of a supercell with a vacancy (71 atoms, 1 defect position): 47 s on 16 vCPUs (AMD EPYC).", "r²SCAN relaxation in a fixed cell, 3 runs (9 k-points): from 26 s (72 atoms, 4 steps) to 65 s (71 atoms, spin-polarised, 6 steps) on 16 vCPUs (AMD EPYC), summing to 2.2 min.", "r²SCAN single point, 4 runs (71 atoms, spin-polarised): from 40 s (9 k-points) to 76 s (18 k-points) on 16 vCPUs (AMD EPYC), summing to 3.5 min.", "r²SCAN single point, 2 runs (12 atoms): 13 s (54 k-points) and 17 s (108 k-points) on 4 vCPUs (AMD EPYC).", "Together these used 1.8 vCPU-hours.", "Its runs, timed or not, include those on the perfect crystal, but not any shared ones behind its element's energy."]}}